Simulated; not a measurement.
{"material": "Sn on GaAs(001)", "family": "semiconductors under one contact", "design": {"semiconductor": "GaAs", "face": "(001)", "contact": "Sn"}, "name": "Sn on GaAs(001)", "semiconductor": "GaAs", "semiconductor_face": "(001)", "contact": "Sn", "contact_structure": "white tin", "contact_space_group": "I4_1/amd", "spin": "none, so any magnetic order is left out", "terminating_element": null, "segregated_element": null, "method": "Periodic cells of alternating semiconductor and contact, each with two interfaces and its own orientation of the contact, which takes the strain. The learned potential PET-MAD chose each cell's endings and arrangement. Our DFT code then relaxed all but the semiconductor's middle in r²SCAN (PAW, 480 eV). A barrier joins r²SCAN's Fermi level to the bulk's HSE06 band edges through the electrostatic potential in that middle, with spin–orbit coupling in the valence edge. It and the interface energy are means of the cell's two interfaces. The interface energy is against the bulk semiconductor and the strained contact, whose strain energy is the learned potential's, at the chemical potentials given, and against the pure element for any added atoms. A relaxation has settled once its forces are under 0.12 eV/Å and the next step promises under 0.03 eV, or once they are under 0.35 eV/Å and two steps have gained under 0.03 eV.", "check_against_measurements": {"summary": "The calculated electron barriers were compared with 84 published values, for cleanly laid metals and a few silicides on 16 semiconductors, and their difference between two semiconductors under one contact was 0.42 eV off (root mean square), or 0.38 eV without two partly finished cases. Diamond, SiC, GaN and ZnO were then set aside, as their barriers had been 0.6 to 1.2 eV off in separate checks of changing the contact, and on the other eleven it was 0.30 eV off, against 0.58 eV for predicting none, with barriers that were 0.16 eV too low on average, and nearly 0.4 eV on ZnS, ZnTe and CdTe. The difference between two contacts on one III–V crystal was worse than predicting none, and so was that between two nitrides or other such compounds on Si or Ge. On Ge, counting a later comparison, six of the seven contacts that were calculated under 0.35 eV measure 0.49 to 0.60. The ordered alloys, InAs, GaSb, AlSb, AlP, BP, BAs, BeTe, CdSe, the polar faces of CdS, compound contacts on any of these but Si and Ge, hole barriers, interface energies and the effect of changing the face are unchecked.", "properties": {"electron barrier": {"bar": "missed, with an error in a change of 0.42 eV, against a bar of 0.40 and 1.50 for predicting no change, once two partly finished cases are counted", "least_change_taken_as_resolved": "0.45 eV"}}, "failed": {"a barrier's change between two contacts on one III–V crystal": "an error in a change of 0.22 eV, against a bar of 0.40 and 0.17 for predicting no change", "a barrier's change between two nitrides or other such compounds on Si or Ge": "an error in a change of 0.36 eV, against a bar of 0.40 and 0.26 for predicting no change"}}, "notes": ["arsenic's chemical potential is against its layers as r²SCAN relaxed them, which lie much further apart than in grey arsenic", "every interface is clean and at 0 K; the search lets the outer 3 to 4 Å of each crystal mix, which for a reactive metal can take up most or all of the contact, as that may be only 11 Å thick", "the search is short and can miss the lowest arrangement, and the barriers have no image lowering or band bending", "the k-mesh is shifted to leave out the zone's centre, so states at a band's very edge aren't sampled; a negative barrier means that the Fermi level lies in the band, and its size is rough", "VASP supplied the band edges' small steps from the k-mesh to the true extrema, and the spin–orbit shift"], "caution": "Some of these results are doubtful; see the notes after them.", "electron_barrier_eV": 0.54, "hole_barrier_eV": 0.68, "hse06_band_gap_eV": 1.23, "interface_energy_J_per_m2": 0.46, "values_are": "means over the cells", "cells_without_a_result": 0, "barrier_standard_error_eV": 0.1, "barrier_standard_error_is": "from the 0.14 eV by which such a contact's cells usually scatter", "chemical_potentials_against_the_elements_eV": {"Ga": -0.45, "As": -0.45, "Sn": 0.0}, "cells": [{"contact_face": "(110)", "contact_strains_percent": [0.7, -3.6], "area_angstrom2": 64.3, "formula": "As36Ga32Sn39", "electron_barrier_eV": 0.56, "hole_barrier_eV": 0.66, "interface_energy_J_per_m2": 0.47, "k_mesh": [4, 4, 1], "largest_force_eV_per_angstrom": 0.037, "relaxation_settled": true, "thickest_mixed_layer_angstrom": 0.0, "contact_atoms": 39, "contact_atoms_over_3.6_angstrom_from_the_semiconductors": 31, "structure_from_the_learned_potential": {"lattice_angstrom": [[-8.019, 0.0, 0.0], [-4.01, -8.019, 0.0], [-0.169, -0.339, 41.46]], "species": ["Sn", "Sn", "Sn", "Sn", "Sn", "Sn", "Sn", "Sn", "Sn", "As", "As", "As", "As", "Ga", "Ga", "Ga", "Ga", "As", "As", "As", "As", "Ga", "Ga", "Ga", "Ga", "As", "As", "As", "As", "Ga", "Ga", "Ga", "Ga", "As", "As", "As", "As", "Ga", "Ga", "Ga", "Ga", "As", "As", "As", "As", "Ga", "Ga", "Ga", "Ga", "As", "As", "As", "As", "Ga", "Ga", "Ga", "Ga", "As", "As", "As", "As", "Ga", "Ga", "Ga", "Ga", "As", "As", "As", "As", "Ga", "Ga", "Ga", "Ga", "As", "As", "As", "As", "Sn", "Sn", "Sn", "Sn", "Sn", "Sn", "Sn", "Sn", "Sn", "Sn", "Sn", "Sn", "Sn", "Sn", "Sn", "Sn", "Sn", "Sn", "Sn", "Sn", "Sn", "Sn", "Sn", "Sn", "Sn", "Sn", "Sn", "Sn", "Sn", "Sn"], "cartesian_positions_angstrom": [[-5.945, -1.657, -15.416], [-9.875, -6.111, -15.339], [-1.951, -2.893, -15.221], [-6.026, -4.708, -15.006], [-6.016, -7.828, -14.919], [-8.422, -8.042, -13.113], [-8.169, -4.033, -13.096], [-3.818, -4.033, -13.13], [-11.578, -8.0, -13.14], [-4.034, -2.029, -11.37], [-8.072, -6.036, -11.344], [-7.991, -1.991, -11.382], [-3.96, -6.027, -11.364], [-2.001, -1.983, -9.963], [-6.015, -6.021, -9.969], [-6.017, -2.046, -9.918], [-10.028, -6.005, -9.878], [-6.012, -8.015, -8.536], [-6.014, -0.02, -8.518], [-2.002, -3.984, -8.516], [-6.014, -4.037, -8.514], [-12.028, -8.024, -7.092], [-4.008, -0.003, -7.094], [-4.006, -4.009, -7.086], [-8.021, -4.011, -7.084], [-4.008, -6.019, -5.678], [-8.021, -6.02, -5.677], [-8.019, -2.007, -5.675], [-4.01, -2.005, -5.676], [-6.015, -2.005, -4.253], [-2.005, -2.005, -4.253], [-6.015, -6.015, -4.253], [-10.024, -6.015, -4.253], [-6.015, 0.0, -2.835], [-2.005, 0.0, -2.835], [-6.015, -4.01, -2.835], [-2.005, -4.01, -2.835], [-4.01, -4.01, -1.418], [-8.019, -4.01, -1.418], [0.0, 0.0, -1.418], [-4.01, 0.0, -1.418], [-4.01, -2.005, 0.0], [-8.019, -2.005, 0.0], [-4.01, -6.015, 0.0], [-8.019, -6.015, 0.0], [-10.024, -6.015, 1.418], [-6.015, -6.015, 1.418], [-6.015, -2.005, 1.418], [-2.005, -2.005, 1.418], [-2.005, -4.01, 2.835], [-6.015, -4.01, 2.835], [-6.015, 0.0, 2.835], [-2.005, 0.0, 2.835], [-8.019, -8.019, 4.253], [-4.01, -8.019, 4.253], [-4.01, -4.01, 4.253], [-8.019, -4.01, 4.253], [-8.02, -6.006, 5.675], [-4.013, -6.007, 5.676], [-4.011, -2.014, 5.676], [-8.023, -2.014, 5.675], [-6.019, -2.016, 7.088], [-10.027, -6.0, 7.087], [-6.018, -6.002, 7.092], [-2.008, -2.011, 7.092], [-10.03, -8.018, 8.477], [-2.011, 0.002, 8.49], [-6.013, -4.008, 8.555], [-10.028, -4.008, 8.553], [-4.025, -0.013, 9.881], [-4.009, -8.005, 9.878], [-8.022, -4.007, 9.977], [-4.009, -3.999, 9.993], [-8.041, -6.072, 11.341], [-8.007, -1.947, 11.345], [-4.003, -6.053, 11.367], [-4.035, -1.955, 11.386], [-1.987, -1.504, 13.057], [-10.02, -6.5, 13.107], [-6.034, -6.497, 13.059], [-6.045, -1.533, 13.14], [-9.676, -3.946, 14.794], [-6.6, -4.131, 14.853], [-4.044, -5.964, 15.761], [-4.162, -2.29, 15.767], [-8.096, -0.974, 15.836], [-8.051, -7.242, 15.852], [-2.202, -0.62, 17.845], [-10.191, -7.036, 17.868], [-6.289, -5.385, 17.734], [-2.24, -3.843, 17.808], [-6.282, -2.241, 17.86], [-4.338, -1.106, 19.918], [-4.316, -7.49, 19.95], [-8.296, -5.906, 19.979], [-4.312, -4.355, 19.918], [-8.36, -2.733, 19.945], [-2.312, -1.905, 22.07], [-6.325, -0.317, 22.07], [-6.351, -6.734, 22.156], [-10.347, -5.172, 22.048], [-6.327, -3.517, 22.005], [-4.196, -3.111, 24.05], [-8.282, -1.331, 24.168], [-8.26, -7.941, 24.228], [-4.245, -6.216, 24.212], [-8.247, -4.62, 24.177]]}, "structure_relaxed_in_r2scan": {"lattice_angstrom": [[-8.019, 0.0, 0.0], [-4.01, -8.019, 0.0], [-0.26, -0.356, 41.421]], "species": ["Sn", "Sn", "Sn", "Sn", "Sn", "Sn", "Sn", "Sn", "Sn", "As", "As", "As", "As", "Ga", "Ga", "Ga", "Ga", "As", "As", "As", "As", "Ga", "Ga", "Ga", "Ga", "As", "As", "As", "As", "Ga", "Ga", "Ga", "Ga", "As", "As", "As", "As", "Ga", "Ga", "Ga", "Ga", "As", "As", "As", "As", "Ga", "Ga", "Ga", "Ga", "As", "As", "As", "As", "Ga", "Ga", "Ga", "Ga", "As", "As", "As", "As", "Ga", "Ga", "Ga", "Ga", "As", "As", "As", "As", "Ga", "Ga", "Ga", "Ga", "As", "As", "As", "As", "Sn", "Sn", "Sn", "Sn", "Sn", "Sn", "Sn", "Sn", "Sn", "Sn", "Sn", "Sn", "Sn", "Sn", "Sn", "Sn", "Sn", "Sn", "Sn", "Sn", "Sn", "Sn", "Sn", "Sn", "Sn", "Sn", "Sn", "Sn", "Sn", "Sn"], "cartesian_positions_angstrom": [[-5.952, -1.808, -15.266], [-9.857, -6.096, -15.28], [-1.993, -3.061, -15.04], [-6.056, -4.879, -15.066], [-5.983, -8.013, -14.954], [-8.405, -8.037, -13.207], [-8.021, -4.0, -13.086], [-4.02, -3.988, -13.11], [-11.583, -7.946, -13.202], [-4.033, -1.971, -11.361], [-8.07, -6.042, -11.368], [-7.96, -1.942, -11.389], [-3.984, -6.013, -11.362], [-1.981, -1.984, -9.984], [-6.028, -6.013, -9.974], [-6.009, -2.008, -9.91], [-10.03, -5.987, -9.902], [-6.012, -8.012, -8.535], [-6.015, 0.009, -8.503], [-1.999, -3.974, -8.516], [-6.017, -4.021, -8.518], [-12.031, -8.014, -7.094], [-4.005, 0.005, -7.097], [-4.009, -4.001, -7.098], [-8.017, -4.004, -7.091], [-4.009, -6.009, -5.676], [-8.019, -6.012, -5.674], [-8.02, -2.0, -5.672], [-4.01, -2.0, -5.674], [-6.015, -2.005, -4.253], [-2.005, -2.005, -4.253], [-6.015, -6.015, -4.253], [-10.024, -6.015, -4.253], [-6.015, 0.0, -2.835], [-2.005, 0.0, -2.835], [-6.015, -4.01, -2.835], [-2.005, -4.01, -2.835], [-4.01, -4.01, -1.418], [-8.019, -4.01, -1.418], [0.0, 0.0, -1.418], [-4.01, 0.0, -1.418], [-4.01, -2.005, 0.0], [-8.019, -2.005, 0.0], [-4.01, -6.015, 0.0], [-8.019, -6.015, 0.0], [-10.024, -6.015, 1.418], [-6.015, -6.015, 1.418], [-6.015, -2.005, 1.418], [-2.005, -2.005, 1.418], [-2.005, -4.01, 2.835], [-6.015, -4.01, 2.835], [-6.015, 0.0, 2.835], [-2.005, 0.0, 2.835], [-8.019, -8.019, 4.253], [-4.01, -8.019, 4.253], [-4.01, -4.01, 4.253], [-8.019, -4.01, 4.253], [-8.011, -6.005, 5.675], [-4.003, -6.007, 5.673], [-4.003, -2.009, 5.673], [-8.013, -2.011, 5.672], [-6.008, -2.01, 7.092], [-10.016, -5.996, 7.094], [-6.005, -5.999, 7.097], [-1.997, -2.006, 7.093], [-10.014, -8.012, 8.48], [-1.991, 0.005, 8.49], [-5.997, -4.002, 8.546], [-10.019, -3.997, 8.545], [-4.001, -0.01, 9.892], [-3.991, -7.99, 9.9], [-8.008, -4.001, 9.965], [-3.996, -3.998, 9.996], [-8.021, -6.049, 11.322], [-7.955, -1.953, 11.333], [-4.005, -6.035, 11.382], [-3.998, -1.956, 11.386], [-1.926, -1.497, 13.048], [-9.986, -6.49, 13.091], [-6.05, -6.484, 13.093], [-6.003, -1.502, 13.144], [-9.658, -3.95, 14.825], [-6.571, -4.089, 14.968], [-4.019, -5.887, 15.709], [-4.115, -2.22, 15.764], [-8.136, -0.966, 15.769], [-8.027, -7.112, 15.872], [-2.162, -0.68, 17.916], [-10.253, -7.093, 17.827], [-6.236, -5.484, 17.802], [-2.236, -3.877, 17.832], [-6.326, -2.262, 17.805], [-4.359, -1.12, 19.874], [-4.334, -7.491, 19.978], [-8.345, -5.953, 19.902], [-4.312, -4.348, 19.945], [-8.376, -2.756, 19.93], [-2.312, -1.977, 22.141], [-6.35, -0.446, 22.072], [-6.461, -6.817, 22.192], [-10.348, -5.234, 22.064], [-6.352, -3.632, 22.01], [-4.282, -3.084, 24.057], [-8.278, -1.322, 24.195], [-8.355, -7.943, 24.222], [-4.283, -6.191, 24.123], [-8.324, -4.526, 24.101]]}}, {"contact_face": "(100)", "contact_strains_percent": [4.3, -1.4], "area_angstrom2": 96.5, "formula": "As54Ga48Sn47", "electron_barrier_eV": 0.52, "hole_barrier_eV": 0.7, "interface_energy_J_per_m2": 0.44, "k_mesh": [4, 4, 1], "largest_force_eV_per_angstrom": 0.058, "relaxation_settled": true, "thickest_mixed_layer_angstrom": 0.0, "contact_atoms": 47, "contact_atoms_over_3.6_angstrom_from_the_semiconductors": 35, "structure_from_the_learned_potential": {"lattice_angstrom": [[4.01, 8.019, 0.0], [-8.019, 8.019, 0.0], [-1.253, 4.891, 39.634]], "species": ["Sn", "Sn", "Sn", "Sn", "Sn", "Sn", "Sn", "Sn", "Sn", "Sn", "Sn", "Sn", "Sn", "Sn", "Sn", "Sn", "Sn", "Sn", "As", "As", "As", "As", "As", "As", "Ga", "Ga", "Ga", "Ga", "Ga", "Ga", "As", "As", "As", "As", "As", "As", "Ga", "Ga", "Ga", "Ga", "Ga", "Ga", "As", "As", "As", "As", "As", "As", "Ga", "Ga", "Ga", "Ga", "Ga", "Ga", "As", "As", "As", "As", "As", "As", "Ga", "Ga", "Ga", "Ga", "Ga", "Ga", "As", "As", "As", "As", "As", "As", "Ga", "Ga", "Ga", "Ga", "Ga", "Ga", "As", "As", "As", "As", "As", "As", "Ga", "Ga", "Ga", "Ga", "Ga", "Ga", "As", "As", "As", "As", "As", "As", "Ga", "Ga", "Ga", "Ga", "Ga", "Ga", "As", "As", "As", "As", "As", "As", "Ga", "Ga", "Ga", "Ga", "Ga", "Ga", "As", "As", "As", "As", "As", "As", "Sn", "Sn", "Sn", "Sn", "Sn", "Sn", "Sn", "Sn", "Sn", "Sn", "Sn", "Sn", "Sn", "Sn", "Sn", "Sn", "Sn", "Sn", "Sn", "Sn", "Sn", "Sn", "Sn", "Sn", "Sn", "Sn", "Sn", "Sn", "Sn"], "cartesian_positions_angstrom": [[-5.496, 12.475, -16.907], [-3.868, 5.805, -17.306], [1.633, 8.041, -16.883], [0.925, 10.995, -16.419], [-4.846, 9.571, -16.542], [-1.061, 6.726, -16.566], [-2.722, 13.556, -16.332], [-1.885, 9.98, -17.153], [0.425, 0.316, -15.87], [-0.224, 3.95, -15.89], [-2.037, 11.534, -14.384], [-2.035, 8.482, -14.424], [-3.452, 3.975, -13.135], [3.503, 8.046, -13.083], [-4.628, 8.018, -13.144], [0.525, 4.009, -13.065], [0.502, 8.109, -12.995], [-4.522, 11.931, -12.942], [-4.002, 6.007, -11.454], [0.063, 10.088, -11.304], [0.046, 6.026, -11.385], [-0.002, 2.011, -11.376], [-4.039, 14.04, -11.386], [-4.073, 9.922, -11.3], [-2.029, 6.038, -9.99], [-2.005, 10.012, -9.952], [-1.97, 13.997, -9.988], [-1.987, 2.064, -9.876], [-6.035, 9.959, -9.875], [2.011, 6.02, -9.9], [-1.985, 8.013, -8.539], [-2.025, 12.018, -8.543], [-1.992, 4.066, -8.507], [2.027, 8.036, -8.51], [-6.032, 12.012, -8.515], [-6.029, 7.953, -8.507], [-4.019, 4.018, -7.106], [-4.003, 8.006, -7.105], [0.012, 8.029, -7.094], [-4.021, 12.013, -7.096], [0.003, 4.026, -7.072], [4.01, 7.999, -7.066], [0.002, 2.004, -5.676], [0.003, 6.028, -5.67], [-0.001, 10.031, -5.684], [-4.01, 6.013, -5.68], [-4.008, 10.009, -5.685], [-4.012, 14.012, -5.67], [-6.015, 6.015, -4.253], [-6.015, 10.024, -4.253], [2.005, 6.015, -4.253], [-2.005, 2.005, -4.253], [-2.005, 6.015, -4.253], [-2.005, 10.024, -4.253], [-6.015, 8.019, -2.835], [2.005, 4.01, -2.835], [2.005, 8.019, -2.835], [-2.005, 4.01, -2.835], [-2.005, 8.019, -2.835], [-2.005, 12.029, -2.835], [-4.01, 4.01, -1.418], [-4.01, 8.019, -1.418], [-4.01, 12.029, -1.418], [0.0, 0.0, -1.418], [0.0, 4.01, -1.418], [0.0, 8.019, -1.418], [-4.01, 6.015, 0.0], [-4.01, 10.024, 0.0], [-4.01, 14.034, 0.0], [0.0, 2.005, 0.0], [0.0, 6.015, 0.0], [0.0, 10.024, 0.0], [-2.005, 2.005, 1.418], [-2.005, 6.015, 1.418], [-2.005, 10.024, 1.418], [-6.015, 6.015, 1.418], [-6.015, 10.024, 1.418], [2.005, 6.015, 1.418], [-2.005, 4.01, 2.835], [-2.005, 8.019, 2.835], [-2.005, 12.029, 2.835], [-6.015, 8.019, 2.835], [2.005, 4.01, 2.835], [2.005, 8.019, 2.835], [0.0, 0.0, 4.253], [0.0, 4.01, 4.253], [0.0, 8.019, 4.253], [-4.01, 4.01, 4.253], [-4.01, 8.019, 4.253], [-4.01, 12.029, 4.253], [-0.001, 1.996, 5.677], [0.004, 6.023, 5.679], [-0.003, 10.013, 5.674], [-4.014, 6.023, 5.678], [-4.01, 10.015, 5.676], [-4.008, 14.042, 5.677], [-2.006, 6.036, 7.084], [2.0, 10.012, 7.084], [-2.007, 10.019, 7.09], [-6.014, 10.011, 7.088], [-6.019, 6.03, 7.096], [2.01, 6.026, 7.095], [-2.023, 4.013, 8.466], [-6.003, 12.021, 8.484], [-2.008, 12.031, 8.489], [-2.012, 8.028, 8.556], [2.016, 8.023, 8.558], [-6.013, 8.022, 8.564], [-0.013, 3.991, 9.834], [-4.016, 4.041, 9.883], [-4.003, 12.006, 9.896], [0.003, 8.047, 9.969], [-4.01, 8.028, 9.999], [-8.014, 8.014, 10.002], [-0.036, 5.946, 11.285], [0.018, 10.109, 11.347], [0.007, 2.072, 11.362], [-3.989, 13.959, 11.371], [-4.052, 5.986, 11.394], [-3.996, 10.063, 11.406], [1.956, 5.529, 12.982], [-2.004, 5.564, 13.053], [-1.964, 10.482, 13.1], [-1.987, 2.481, 13.093], [-6.029, 10.495, 13.112], [-2.031, 13.59, 13.176], [-1.292, 7.985, 14.588], [1.651, 7.952, 14.571], [-6.665, 8.092, 14.767], [-2.455, 11.962, 16.978], [-0.921, 5.582, 16.74], [-3.811, 5.222, 17.532], [-0.036, 2.713, 16.666], [-5.401, 11.776, 17.666], [1.205, 9.84, 17.5], [-4.467, 7.962, 16.707], [-1.751, 9.1, 17.263], [1.956, 6.709, 17.188], [-3.355, 15.788, 17.813], [-7.728, 9.208, 20.539], [-0.374, 3.928, 19.492], [-1.23, 7.021, 19.408], [-2.12, 10.62, 20.072], [-2.819, 13.468, 19.664], [-4.016, 6.546, 20.273], [-4.836, 9.354, 19.556], [2.284, 4.97, 20.479], [1.518, 7.939, 20.038], [0.816, 11.18, 20.271]]}, "structure_relaxed_in_r2scan": {"lattice_angstrom": [[4.01, 8.019, 0.0], [-8.019, 8.019, 0.0], [-1.201, 4.947, 39.709]], "species": ["Sn", "Sn", "Sn", "Sn", "Sn", "Sn", "Sn", "Sn", "Sn", "Sn", "Sn", "Sn", "Sn", "Sn", "Sn", "Sn", "Sn", "Sn", "As", "As", "As", "As", "As", "As", "Ga", "Ga", "Ga", "Ga", "Ga", "Ga", "As", "As", "As", "As", "As", "As", "Ga", "Ga", "Ga", "Ga", "Ga", "Ga", "As", "As", "As", "As", "As", "As", "Ga", "Ga", "Ga", "Ga", "Ga", "Ga", "As", "As", "As", "As", "As", "As", "Ga", "Ga", "Ga", "Ga", "Ga", "Ga", "As", "As", "As", "As", "As", "As", "Ga", "Ga", "Ga", "Ga", "Ga", "Ga", "As", "As", "As", "As", "As", "As", "Ga", "Ga", "Ga", "Ga", "Ga", "Ga", "As", "As", "As", "As", "As", "As", "Ga", "Ga", "Ga", "Ga", "Ga", "Ga", "As", "As", "As", "As", "As", "As", "Ga", "Ga", "Ga", "Ga", "Ga", "Ga", "As", "As", "As", "As", "As", "As", "Sn", "Sn", "Sn", "Sn", "Sn", "Sn", "Sn", "Sn", "Sn", "Sn", "Sn", "Sn", "Sn", "Sn", "Sn", "Sn", "Sn", "Sn", "Sn", "Sn", "Sn", "Sn", "Sn", "Sn", "Sn", "Sn", "Sn", "Sn", "Sn"], "cartesian_positions_angstrom": [[-5.518, 12.446, -16.711], [-3.776, 5.802, -17.359], [1.591, 8.18, -16.906], [0.894, 10.992, -16.382], [-4.9, 9.573, -16.801], [-1.046, 6.72, -16.398], [-2.685, 13.527, -16.389], [-1.908, 9.96, -17.192], [0.44, 0.298, -15.923], [-0.284, 3.948, -15.768], [-1.985, 11.524, -14.412], [-2.024, 8.506, -14.339], [-3.396, 3.978, -13.108], [3.498, 8.043, -13.09], [-4.628, 8.018, -13.115], [0.501, 4.0, -12.974], [0.498, 8.099, -12.939], [-4.53, 11.94, -12.974], [-4.008, 6.012, -11.426], [0.065, 10.1, -11.273], [0.03, 6.034, -11.323], [0.0, 1.976, -11.332], [-4.041, 14.035, -11.392], [-4.068, 9.942, -11.297], [-2.043, 6.053, -9.962], [-2.01, 10.024, -9.952], [-1.981, 13.999, -9.988], [-1.988, 2.061, -9.856], [-6.017, 9.955, -9.867], [2.021, 6.023, -9.896], [-1.992, 8.031, -8.518], [-2.022, 12.024, -8.53], [-1.988, 4.072, -8.488], [2.027, 8.035, -8.487], [-6.025, 12.013, -8.504], [-6.028, 7.95, -8.492], [-4.018, 4.02, -7.103], [-4.005, 8.007, -7.097], [0.008, 8.03, -7.089], [-4.016, 12.016, -7.093], [0.008, 4.032, -7.069], [4.013, 8.0, -7.061], [0.002, 2.007, -5.671], [0.004, 6.032, -5.661], [-0.002, 10.035, -5.677], [-4.01, 6.012, -5.67], [-4.009, 10.013, -5.676], [-4.012, 14.015, -5.662], [-6.015, 6.015, -4.253], [-6.015, 10.024, -4.253], [2.005, 6.015, -4.253], [-2.005, 2.005, -4.253], [-2.005, 6.015, -4.253], [-2.005, 10.024, -4.253], [-6.015, 8.019, -2.835], [2.005, 4.01, -2.835], [2.005, 8.019, -2.835], [-2.005, 4.01, -2.835], [-2.005, 8.019, -2.835], [-2.005, 12.029, -2.835], [-4.01, 4.01, -1.418], [-4.01, 8.019, -1.418], [-4.01, 12.029, -1.418], [0.0, 0.0, -1.418], [0.0, 4.01, -1.418], [0.0, 8.019, -1.418], [-4.01, 6.015, 0.0], [-4.01, 10.024, 0.0], [-4.01, 14.034, 0.0], [0.0, 2.005, 0.0], [0.0, 6.015, 0.0], [0.0, 10.024, 0.0], [-2.005, 2.005, 1.418], [-2.005, 6.015, 1.418], [-2.005, 10.024, 1.418], [-6.015, 6.015, 1.418], [-6.015, 10.024, 1.418], [2.005, 6.015, 1.418], [-2.005, 4.01, 2.835], [-2.005, 8.019, 2.835], [-2.005, 12.029, 2.835], [-6.015, 8.019, 2.835], [2.005, 4.01, 2.835], [2.005, 8.019, 2.835], [0.0, 0.0, 4.253], [0.0, 4.01, 4.253], [0.0, 8.019, 4.253], [-4.01, 4.01, 4.253], [-4.01, 8.019, 4.253], [-4.01, 12.029, 4.253], [-0.005, 1.999, 5.668], [0.0, 6.022, 5.671], [-0.007, 10.016, 5.667], [-4.017, 6.022, 5.67], [-4.012, 10.018, 5.669], [-4.011, 14.04, 5.671], [-2.01, 6.036, 7.082], [1.996, 10.015, 7.083], [-2.009, 10.018, 7.09], [-6.02, 10.006, 7.082], [-6.021, 6.024, 7.096], [2.006, 6.02, 7.092], [-2.026, 4.018, 8.459], [-6.017, 12.014, 8.472], [-2.009, 12.029, 8.486], [-2.016, 8.027, 8.537], [2.006, 8.022, 8.53], [-6.025, 8.022, 8.542], [-0.022, 3.998, 9.846], [-4.012, 4.035, 9.898], [-4.017, 11.999, 9.89], [-0.0, 8.039, 9.954], [-4.023, 8.026, 9.973], [-8.031, 8.02, 9.982], [-0.033, 5.967, 11.284], [0.024, 10.084, 11.337], [-0.013, 2.064, 11.344], [-4.018, 13.964, 11.331], [-4.051, 6.006, 11.375], [-4.008, 10.046, 11.385], [1.962, 5.538, 12.995], [-2.004, 5.616, 13.056], [-1.966, 10.443, 13.082], [-1.998, 2.496, 13.104], [-6.045, 10.477, 13.089], [-2.051, 13.542, 13.106], [-1.224, 7.976, 14.697], [1.822, 7.943, 14.684], [-6.783, 7.995, 14.628], [-2.53, 12.097, 16.617], [-0.894, 5.502, 16.698], [-3.843, 5.187, 17.378], [-0.072, 2.637, 16.749], [-5.377, 11.714, 17.512], [1.087, 10.118, 17.627], [-4.375, 7.88, 16.393], [-1.888, 9.264, 17.338], [2.049, 6.626, 17.319], [-3.187, 15.712, 17.688], [-7.748, 9.21, 20.551], [-0.343, 3.949, 19.542], [-1.245, 7.049, 19.326], [-2.151, 10.615, 20.433], [-2.688, 13.319, 19.516], [-4.038, 6.553, 20.213], [-4.792, 9.374, 19.518], [2.386, 4.925, 20.387], [1.529, 7.979, 20.032], [0.857, 11.074, 20.521]]}}], "notes_on_the_results": {"notes": ["in cells 1 and 2 the two interfaces together are rich in the semiconductor's anions, as the search could choose among a face's endings and add atoms; a real contact with fewer to draw on could have another barrier", "the chemical potentials given are in the middle of the range that the two crystals allow; the search could add or remove atoms at those, as if from a reservoir, and the interface energy includes what that gained; had the two crystals been their only source, with pure elements left over, the same cells would give about 0.7 J/m², or less if those elements reacted in turn", "the calculated gap is 0.2 to 0.4 eV narrower than the measured one"]}, "run_times": ["structure search with the learned potential PET-MAD, 2 runs (107 to 149 atoms): 463 to 673 s each on 16 vCPUs (AMD EPYC).", "r²SCAN relaxation in our DFT code, 2 runs (107 to 149 atoms): 216 to 422 s each on 16 vCPUs (Intel Xeon).", "r²SCAN single point in our DFT code (107 atoms): 849 s on 16 vCPUs (Intel Xeon).", "r²SCAN single point in our DFT code (149 atoms): 270 s on 60 vCPUs (Intel Xeon)."]}